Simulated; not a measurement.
{"formula": "ScPd2InGa2", "space_group": "P-3m1", "property": "optical response and colour of a metal", "method": {"name": "r²SCAN", "program": "dft", "known_error": "In our tests on 21 metals, its reflectance near 633 nm missed the measured one by 4 percentage points in the median, but by 19 to 28 in copper, TiN and AuAl₂, and in an earlier test by 38 in VN."}, "notes": ["The spectrum is that of independent particles, without local fields or spin–orbit coupling. The free electrons' damping isn't calculated, but taken as 0.1 eV. The transitions between bands are smeared by 0.1 eV, and their lifetimes, which would smooth peaks and dips, are left out.", "A reflectance is a flat surface's at normal incidence, and the colour is that of its mirror reflection in daylight. They and ε are means over polarisations. The film is free-standing and has that mean ε, and the sunlight is AM1.5G. The sphere is far smaller than the wavelength, and a value for a range is a mean over photon energy. The dip is the lowest clear local minimum from 390 to 750 nm, and its place is only rough.", "The lowest plasmon is taken as the first energy at which ε₁ rises through zero with an ε₂ under 2, or under 5 if that zero is sharp. The strongest peak of energy loss can lie far higher. Over 8 eV ε₁ often grazes zero, so the plasmon can be many eV wide, and another zero could have counted. Its energy hasn't been tested against measurement."], "structure": {"cell": {"a": 4.421, "c": 6.115}, "sites": [["Sc", "1a", 0, 0, 0], ["Pd", "2d", "1/3", "2/3", 0.2535], ["In", "1b", 0, 0, 0.5], ["Ga", "2d", "1/3", "2/3", 0.783]], "relaxed_in": "r²SCAN", "starting_structure": "a calculated one from the Alexandria database"}, "values": {"unscreened_plasma_energy_of_free_electrons_eV": 5.74, "polarisation_of_plasmon_and_onset": "none, as they are those of the mean ε", "lowest_plasmon_eV": 12.85, "interband_onset_eV": null, "reflectance_percent": {"450 nm": 46, "550 nm": 53, "633 nm": 64, "650 nm": 65}, "permittivity_at_633_nm": {"ε1": -9.3, "ε2": 14}, "dip_in_reflectance": {"wavelength_nm": 420, "reflectance_percent": 44}, "interband_ε2": {"0.5 eV": 94, "0.75 eV": 36, "1 eV": 20, "1.25 eV": 19, "1.5 eV": 23, "2 eV": 13, "3 eV": 11, "5 eV": 7.3}, "plasmonic_quality_−ε1/ε2_at_633_nm": 0.66, "colour_CIELAB": {"L*": 78, "a*": 6, "b*": 9, "C*": 10}, "sunlight_absorbed_by_an_opaque_piece_percent": 36, "daylight_through_a_10_nm_film_percent": 35, "width_of_hyperbolic_range_eV": 0.0, "absorption_of_a_small_sphere_in_water_um2_per_um3": {"400 to 700 nm": 21, "700 to 1350 nm": 5.3}, "mean_interband_ε2_from_800_to_2500_nm": 33}, "ground_state": {"method": "r²SCAN", "program": "dft", "energy_above_hull_meV_per_atom": 92, "magnetic_order": "none"}, "notes_on_the_results": {"notes": ["The free electrons' plasma energy is 5.74 eV (5.7 across c and 5.8 along c). The mean ε₁ first rises through zero at 2.83 eV, but with an ε₂ of 11 that is too damped to count as a plasmon. The lowest zero that is sharp, or has little loss, is the plasmon at 12.85 eV.", "The mean ε₂ of the transitions between bands is already over 1 at 0.3 eV, the lowest energy that is looked at, so no onset is given. A clear window, in which it stays under 1 just above the plasmon, is looked for only where the plasmon lies under 5 eV.", "At 633 nm, depending on the polarisation, it reflects 61% across c and 69% along c, a contrast of 8 points.", "The absorption of a small sphere of it in water has no strong, clear peak between 0.5 and 5 eV, but rises to 72 μm² per μm³ by 5 eV. The sphere's plasmon needs ε₁ near −3.5 and a small ε₂.", "From 2.43 eV to 3.33 eV, ε₁ is negative for one polarisation and positive for another, and that is the widest of several such stretches. But to count as hyperbolic it has to be larger in size than ε₂ in both, and no such range is 0.05 eV wide. Within that stretch it comes nearest at 2.96 eV, where ε is 2.6 + 12i across c and −2.7 + 9.3i along c."]}, "run_times": {"this_property": ["r²SCAN single point with independent-particle optics (6 atoms, 700 k-points, 92 bands, k·p interpolation between the k-points): 87 s on 4 vCPUs (Intel Xeon)."]}}